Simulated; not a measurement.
{"formula": "Li4Al3Ge3O12Cl", "space_group": "P-43n", "property": "piezoelectric response", "method": {"name": "r²SCAN, from the Berry phases and stresses of strained cells, the Born charges and the vibrations at Γ, at 0 K", "program": "dft", "known_error": "In our tests of r²SCAN on three crystals like wurtzite, d₃₃ was 2 to 20% from the measured one, and a soft crystal's coefficients, or those whose electrons' and atoms' parts largely cancel, can be much further off."}, "notes": ["The coefficients are the independent ones of one domain, in Voigt's notation, with x along a and y in the plane of a and b. e is for a held strain, and d for a free crystal. Both change sign in the inverted crystal.", "The remaining notes are on the crystal's structure and ground state.", "The gap in r²SCAN is typically 20 to 30% too narrow, by our tests."], "structure": {"cell": {"a": 8.591}, "sites": [["Li", "8e", 0.1717, 0.1717, 0.1717], ["Al", "6c", 0.25, 0.5, 0], ["Ge", "6d", 0.25, 0, 0.5], ["O", "24i", 0.1002, 0.3634, 0.6371], ["Cl", "2a", 0, 0, 0]], "relaxed_in": "r²SCAN", "starting_structure": "a calculated one from the Materials Project"}, "values": {"largest_longitudinal_e_C_per_m2": 0.24, "largest_longitudinal_d_pC_per_N": 3.0, "largest_shear_d_pC_per_N": 5.1, "size_of_hydrostatic_d_pC_per_N": 0.0, "largest_longitudinal_g_mV_m_per_N": 60.5, "largest_thickness_coupling_k2_percent": 1.1, "largest_shear_thickness_coupling_k2_percent": 2.2, "largest_clamped_film_e31f_C_per_m2": 0.21, "largest_harvesting_figure_GPa": 0.89, "e_C_per_m2": {"e14": 0.21}, "d_pC_per_N": {"d14": 5.1}, "elastic_constants_GPa": {"C11": 80.9, "C12": 42.1, "C44": 40.4}}, "ground_state": {"method": "r²SCAN", "program": "dft", "energy_above_hull_meV_per_atom": 12, "magnetic_order": "none"}, "notes_on_the_results": {"notes": ["The longitudinal e is largest in size along [111], at +0.24 C/m². Of that, −0.23 comes from the electrons with the atoms held, and +0.47 from the atoms' shifts, to which the vibration at 815 cm⁻¹ (80% O and 14% Al, by kinetic energy) gives +0.41.", "A plate's most nearly longitudinal thickness vibration has a coupling k² of up to 1.1%, with the plate's normal along [111]. Along it, the static permittivity with the cell held is 5.4, and the stiffness against stretching is 109 GPa. A shear thickness vibration's k² is up to 2.2%, with the normal along [110]. Its motion is along (x, y, z) = (0.00, 0.00, 1.00), with an e of 0.21 C/m² in size and a stiffness at zero field of 40.4 GPa. The static permittivity along that normal is 5.4.", "In a film that its substrate holds in the plane, the transverse coefficient e₃₁,f, which is the charge on its faces for a stretch in the plane, is up to 0.21 C/m² in size, with the film's normal along [001]. With that normal, e₃₁,f is −0.21 C/m² for a stretch along (x, y, z) = (0.71, −0.71, 0.00), against +0.21 for one across that. Of the −0.21, +0.20 comes from the electrons with the atoms held, and −0.41 from the atoms' shifts, to which the vibration at 815 cm⁻¹ (80% O and 14% Al, by kinetic energy) gives −0.35. The harvesting figure e₃₁,f²/ε is up to 0.89 GPa, with the normal along [001], where the film's relative permittivity is 5.4.", "In size, the largest longitudinal d is 3.0 pC/N, along [111]. The largest voltage coefficient g of a plate with electrodes on its faces, which is d over the free crystal's permittivity, both along its normal, is 60.5 mV m/N, along [111]. The largest shear coefficient of any cut is 5.1 pC/N in size, with the field along [001], and the shear in the plane normal to the field. The crystal isn't polar, so an equal pressure on all sides gives no polarisation."]}, "run_times": {"this_property": ["r²SCAN DFPT Γ-point phonons, permittivity and Born charges with their ground state (46 atoms, 3×3×3 k-mesh, further k-points of its own for the field's response): 88 s on 16 vCPUs (AMD EPYC).", "r²SCAN single point with Berry-phase polarisation, 2 runs (46 atoms, 3×3×3 k-mesh): 20 to 39 s each on 4 vCPUs (AMD EPYC).", "r²SCAN single point with Berry-phase polarisation (46 atoms, 3×3×3 k-mesh): 15 s on 16 vCPUs (AMD EPYC).", "Together these used 31 vCPU-minutes."]}}